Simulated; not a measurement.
{"formula": "PbAlPuO6", "space_group": "P-31c", "property": "effective masses", "method": {"name": "r²SCAN without spin–orbit coupling or phonons, as the bare bands' conductivity masses, averaged over each edge's carriers at 300 K", "program": "The DFT code and BoltzTraP2 26.3.1", "known_error": "We have no test on magnets or on bands as narrow as its electrons', whose masses depend strongly on the functional, and whose real carriers often hop as small polarons."}, "notes": ["A carrier's mass is the harmonic mean over directions.", "The distance to the next band is the least at one k-point, among the states within 0.1 eV of the edge.", "The masses are averaged over magnetic domains.", "The moments are held in their order, which a real crystal may have lost at 300 K. Another order, even of nearly the same energy, can halve or double a heavy mass.", "In reality an actinide's 5f bands are much changed by spin–orbit coupling and by correlation, which are left out, so the figures for any edge that is made of them are only a rough guide.", "The remaining notes are on the crystal's structure and ground state.", "A partly filled 5f shell has several states in r²SCAN, and a calculation can end in one that is up to 0.1 eV per atom above the lowest, with another gap and another ranking of the magnetic orders.", "r²SCAN puts the filled 5f levels of plutonium too high and the empty ones too low, so the real gap may be much wider than r²SCAN's, as it was by 1.5 to 2 eV in our tests of three dioxides.", "The ground state's band edges weren't searched for again with spin–orbit coupling, so its gap with that may be too wide. The ground state's two gaps alone don't show whether spin–orbit coupling has inverted the bands.", "With spin–orbit coupling a gap in r²SCAN is usually too narrow, unless the bands are inverted, so it needn't be nearer the real one than the gap without.", "r²SCAN can choose the wrong magnetic order, or give one to a crystal that really has none."], "caution": "Some of these results are doubtful; see the notes after them.", "values": {"electron_mass_mₑ": 19, "electron_masses_by_direction_mₑ": {"in the ab plane": 38, "along c": 9.3}, "electron_density_of_states_mass_mₑ": 12, "effective_density_of_conduction_states_at_300_K_per_cm3": 1.1e+21, "distance_to_the_next_conduction_band_of_its_spin_eV": 0.0, "hole_mass_mₑ": 1.6, "hole_masses_by_direction_mₑ": {"in the ab plane": 2.1, "along c": 1.1}, "hole_density_of_states_mass_mₑ": 2.5, "effective_density_of_valence_states_at_300_K_per_cm3": 1e+20, "distance_to_the_next_valence_band_of_its_spin_eV": 0.07}, "structure": {"cell": {"a": 5.207, "c": 10.811}, "sites": [["Pb", "2b", 0, 0, 0], ["Al", "2c", "1/3", "2/3", 0.25], ["Pu", "2d", "2/3", "1/3", 0.25], ["O", "12i", 0.0121, 0.377, 0.1512]], "relaxed_in": "r²SCAN", "starting_structure": "a calculated one from the Alexandria database"}, "ground_state": {"method": "r²SCAN", "program": "dft", "energy_above_hull_meV_per_atom": 130, "magnetic_order": "antiferromagnetic"}, "notes_on_the_results": {"notes": ["The gap of these bands, 1.25 eV, is well under HSE06's, 2.16, so their edges may be other states than the real ones, or have other shapes.", "The magnetic cell is twice as large as the crystal's primitive cell. That folds the bands, so the next band can be the same one, brought from another wavevector.", "The remaining notes are on the crystal's structure and ground state.", "The ground state's moments on plutonium are the spins alone, without the orbital moments that spin–orbit coupling brings. The real moments on plutonium, and their order, may be quite different, or they may vanish."]}, "run_times": {"this_property": ["r²SCAN single point with band energies, 8 runs (36 atoms, 96 k-points, spin-polarised): from 1.8 min (bands at 160 k-points) to 5.8 min (bands at 249 k-points) on 16 vCPUs, summing to 26 min.", "BoltzTraP2, band interpolation and Boltzmann transport (36 atoms, 36 bands, 535 irreducible k-points): 31 s on 4 vCPUs (AMD EPYC).", "Together these used 7.0 vCPU-hours."]}}